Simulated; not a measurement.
{"formula": "Mg5ZnIn8", "space_group": "I-4", "property": "electric field gradients and quadrupole couplings", "method": {"name": "r²SCAN", "program": "dft", "known_error": "In our tests on 74 crystals, 83 quadrupole couplings of various elements lay typically 10% from the measured ones, and within 25% four times in five, though small ones can be far off."}, "notes": ["The gradients are for atoms at rest. Vzz is the tensor's principal value of largest size. A coupling is the size of eQVzz/h, for the isotope's tabulated quadrupole moment Q (Stone, IAEA, INDC(NDS)-0833, 2021). A site's number counts its element's sites in the structure's order.", "Spin–orbit coupling is left out, which can move the gradients at and beside In. In our tests it moved some heavy elements' by next to nothing, and Bi's in Bi₂Se₃ by over half."], "caution": "Some of these results are doubtful; see the notes after them.", "values": {"sites": {"Mg1": {"Vzz_1e21_V_per_m2": -0.19, "asymmetry": 0.0, "isotope": "25Mg", "quadrupole_coupling_size_MHz": 0.93, "highest_NQR_line_MHz": 0.279}, "Mg2": {"Vzz_1e21_V_per_m2": -0.61, "asymmetry": 0.55, "isotope": "25Mg", "quadrupole_coupling_size_MHz": 2.91, "highest_NQR_line_MHz": 0.83}, "Zn": {"Vzz_1e21_V_per_m2": 2.4, "asymmetry": 0.0, "isotope": "67Zn", "quadrupole_coupling_size_MHz": 7.09, "highest_NQR_line_MHz": 2.13}, "In1": {"Vzz_1e21_V_per_m2": -6.95, "asymmetry": 0.34, "Vzz_axis": "at 15° to its shortest bond (to In)", "isotope": "115In", "quadrupole_coupling_size_MHz": 130, "highest_NQR_line_MHz": 21.4}, "In2": {"Vzz_1e21_V_per_m2": -8.66, "asymmetry": 0.33, "Vzz_axis": "at 69° to its shortest bond (to Zn)", "isotope": "115In", "quadrupole_coupling_size_MHz": 162, "highest_NQR_line_MHz": 26.7}}}, "structure": {"cell": {"a": 8.923, "c": 8.429}, "sites": [["Mg", "2a", 0, 0, 0], ["Mg", "8g", 0.0963, 0.1725, 0.6135], ["Zn", "2c", 0, 0.5, 0.25], ["In", "8g", 0.0562, 0.3408, 0.9301], ["In", "8g", 0.1253, 0.2104, 0.2585]], "relaxed_in": "r²SCAN", "starting_structure": "a calculated one from the Alexandria database"}, "ground_state": {"method": "r²SCAN", "program": "dft", "energy_above_hull_meV_per_atom": 91, "magnetic_order": "none"}, "notes_on_the_results": {"notes": ["By Löwdin's projections, In1's p orbital along the axis of Vzz holds 0.83 electrons, and the two across it 0.69 each on average; In2's p orbital along the axis of Vzz holds 1.06 electrons, and the two across it 0.84 each on average. These counts move charge from anions to cations, so they compare only between sites with like neighbours, and to about 0.03 electron. In our tests such counts followed large changes of a gradient, but not always those of about 10%.", "At Mg1, Mg2 and Zn, a coarser mesh of k-points may change the gradient by up to a quarter, or by 0.04 × 10²¹ V/m² where it is small."]}, "run_times": {"this_property": ["r²SCAN single point with electric field gradients, 2 runs (14 atoms): 18 s (256 k-points) and 38 s (576 k-points) on 16 vCPUs (Intel Xeon).", "r²SCAN single point (14 atoms, 256 k-points): 20 s on 16 vCPUs (Intel Xeon).", "Together these used 20 vCPU-minutes."]}}